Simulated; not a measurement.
{"formula": "Ca3Pt4Ge4", "space_group": "Immm", "property": "relaxed structure and formation energy", "method": {"name": "r²SCAN", "program": "our DFT code", "known_error": "On alloys and other crystals with few anions or none in our tests, it missed measured formation enthalpies by 0.05 eV per atom and volumes by 1.5% on average. Its competing phases and elements may have used any of our builds. Put on one zero, their energies agreed within 0.13 meV per atom in nine of ten, but about one magnetic run in fifty ended in another state."}, "notes": ["A learned potential took the relaxation's first steps, and DFT finished it. No distortion of lower symmetry was looked for, except any that an order of spins or orbitals brings, so the crystal may be unstable against one.", "The values with spin–orbit coupling rest on a further run, with no atom moved. All the others leave it out. In our tests on six compounds, our DFT code and VASP differed by 0.01 eV per atom on average in the coupling's effect on the formation energy.", "The hull is built from a list of measured and predicted phases of these elements, in the same method. Most of those were relaxed by a learned potential and then loosely by DFT, which in a few left the potential's cell as it was.", "In our tests the cohesive energies of 22 transition metals missed by 0.4 eV per atom on average, and a compound carries its elements' errors in proportion.", "The states at the Fermi level are averaged over about 0.1 eV.", "A label such as Ca1 counts that element's sites, in the structure's order.", "The formation energy is relative to fcc Ca, fcc Pt and diamond Ge."], "caution": "Some of these results are doubtful; see the notes after them.", "values": {"formation_energy_eV_per_atom": -0.84, "energy_above_hull_meV_per_atom": 79, "cohesive_energy_eV_per_atom": 4.88, "band_gap_eV": 0.0, "states_at_fermi_level_per_eV_per_atom": 0.42, "unenhanced_sommerfeld_coefficient_mJ_per_K2_per_mol_of_atoms": 1.0, "density_g_per_cm3": 9.56, "volume_Å3_per_atom": 18.8, "magnetic_order": "none", "formation_energy_with_spin_orbit_eV_per_atom": -0.819, "band_gap_with_spin_orbit_eV": 0.0, "states_at_fermi_level_with_spin_orbit_per_eV_per_atom": 0.4, "dimensions_of_bonding": 3, "is_polar": false, "nearest_neighbours_Å": {"Pt–Ge": 2.5, "Ca–Ge": 2.93}, "neighbours": {"Ca1": "6 Ge (2 at 3.09 and 4 at 3.12 Å) and 8 Pt at 3.45 Å", "Ca2": "6 Ge (2 at 2.93 and 4 at 3.01 Å), 6 Pt (4 at 3.08 and 2 at 3.13 Å) and 1 Ca at 3.46 Å", "Pt": "4 Ge (1 at 2.50, 1 at 2.59 and 2 at 2.65 Å), 3 Pt (1 at 2.83 and 2 at 3.13 Å) and 5 Ca (2 at 3.08, 1 at 3.13 and 2 at 3.45 Å)", "Ge1": "2 Pt at 2.50 Å, 1 Ge at 2.53 Å and 6 Ca (4 at 3.01 and 2 at 3.12 Å)", "Ge2": "6 Pt (2 at 2.59 and 4 at 2.65 Å) and 3 Ca (2 at 2.93 and 1 at 3.09 Å)"}, "lowest_mixture_of_other_formulas": [{"formula": "CaPtGe", "space_group": "Pnma", "share_of_atoms": 0.545, "formation_energy_eV_per_atom": -0.979, "structure_is_from": "the Materials Project"}, {"formula": "CaPt2Ge2", "space_group": "P2_1/c", "share_of_atoms": 0.455, "formation_energy_eV_per_atom": -0.848, "structure_is_from": "OQMD"}], "energy_above_that_mixture_meV_per_atom": 79}, "structure": {"cell": {"a": 4.217, "b": 7.145, "c": 13.724}, "sites": [["Ca", "2a", 0, 0, 0], ["Ca", "4j", 0.5, 0, 0.3739], ["Pt", "8l", 0, 0.3022, 0.3297], ["Ge", "4h", 0, 0.1773, 0.5], ["Ge", "4i", 0, 0, 0.2252]], "relaxed_in": "r²SCAN", "before_relaxation": {"source": "a calculated one from the Alexandria database", "space_group": "Immm", "cell": {"a": 4.235, "b": 7.221, "c": 13.844}, "sites": [["Ca", "2a", 0, 0, 0], ["Ca", "4j", 0.5, 0, 0.3737], ["Pt", "8l", 0, 0.3022, 0.3302], ["Ge", "4h", 0, 0.1773, 0.5], ["Ge", "4i", 0, 0, 0.2248]]}}, "notes_on_the_results": {"notes": ["Another structure of this formula, one from Alexandria in space group Immm too but with its atoms arranged differently, lies 64 meV per atom below the crystal. That structure has a formation energy of −0.904 eV per atom and 20.3 Å³ per atom, and is listed with 11 atoms in its primitive cell. On its own mesh of k-points, that structure's gap is zero in r²SCAN.", "No lower state came from starting with parallel spins."]}, "run_times": {"relaxation_and_ground_state": ["The learned potential PET-MAD, first guess at the structure, which DFT may not use (11 atoms): 17 s on 4 vCPUs (AMD EPYC).", "Our DFT code, r²SCAN single point, 5 runs (11 atoms): from 13 s (160 k-points, light settings) to 29 s (432 k-points) on 4 vCPUs (Intel Xeon), summing to 1.8 min.", "Our DFT code, r²SCAN relaxation (11 atoms, 192 k-points, 7 steps): 18 s on 16 vCPUs (Intel Xeon).", "Our DFT code, r²SCAN single point with band energies (11 atoms, 240 k-points, bands at 171 k-points): 16 s on 16 vCPUs (Intel Xeon).", "Our DFT code, r²SCAN single point with density of states (11 atoms, 135 k-points, 1,080-point k-mesh for the density of states): 26 s on 16 vCPUs (Intel Xeon).", "Our DFT code, r²SCAN+SOC single point with density of states (11 atoms, 135 k-points, 1,080-point k-mesh for the density of states): 58 s on 16 vCPUs (Intel Xeon).", "Together these used 40 vCPU-minutes."]}}